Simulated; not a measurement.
{"formula": "BaVO3", "space_group": "P1", "property": "band gap and magnetic moments under pressure", "method": {"name": "r²SCAN+U (U = 1 eV on V), from cells of slightly less and more volume with the shape and atoms relaxed, at 0 K", "program": "dft", "known_error": "In our tests of r²SCAN on nine mostly stiff crystals without moments, the gap's dE/d ln V was on average 1.0 eV from the measured one and its dE/dP 7 meV per GPa, though a soft crystal's error per GPa can be many times that, and those tests say nothing of a magnet's slopes."}, "notes": ["The remaining notes are on the crystal's structure and ground state.", "In our tests on oxides, the gap in r²SCAN with a U missed measured ones by 0.5 eV on average, and was about as often too wide as too narrow.", "r²SCAN+U can choose the wrong magnetic order, or give one to a crystal that really has none.", "With a U, an order of the d orbitals can distort a crystal far more than it really does."], "caution": "The crystal's structure or ground state is in some doubt; see the notes after the results.", "values": {"gap_slope_with_pressure_meV_per_GPa": -61.7, "gap_slope_with_log_volume_eV": 7.45, "least_direct_gap_slope_with_log_volume_eV": 6.86, "log_moment_slope_with_log_volume": 0.28, "hydrostatic_bulk_modulus_GPa": 121}, "structure": {"cell": {"a": 5.679, "b": 5.693, "c": 11.625, "alpha": 89.04, "beta": 89.88, "gamma": 60.17}, "sites": [["Ba", "1a", 0, 0, 0], ["Ba", "1a", 0.017, 0.9944, 0.3893], ["Ba", "1a", 0.3354, 0.3261, 0.1918], ["Ba", "1a", 0.3536, 0.3282, 0.8029], ["Ba", "1a", 0.6879, 0.6608, 0.5968], ["V", "1a", 0.0161, 0.9988, 0.6859], ["V", "1a", 0.354, 0.3287, 0.5017], ["V", "1a", 0.6445, 0.6654, 0.0973], ["V", "1a", 0.6898, 0.6624, 0.3203], ["V", "1a", 0.6953, 0.6581, 0.8735], ["O", "1a", 0.0209, 0.4937, 0.4024], ["O", "1a", 0.1836, 0.1468, 0.6054], ["O", "1a", 0.1884, 0.6604, 0.5972], ["O", "1a", 0.3649, 0.8163, 0.1938], ["O", "1a", 0.3695, 0.8191, 0.8017], ["O", "1a", 0.5198, 0.9956, 0.4009], ["O", "1a", 0.5222, 0.5083, 0.0001], ["O", "1a", 0.5236, 0.503, 0.393], ["O", "1a", 0.5312, 0.9618, 0.9992], ["O", "1a", 0.6899, 0.1587, 0.5962], ["O", "1a", 0.8185, 0.8084, 0.202], ["O", "1a", 0.829, 0.3641, 0.1948], ["O", "1a", 0.8533, 0.3276, 0.7932], ["O", "1a", 0.8628, 0.8279, 0.7911], ["O", "1a", 0.9656, 0.5178, 0.9904]], "relaxed_in": "r²SCAN+U (U = 1 eV on V)", "starting_structure": "a calculated one from the Materials Project"}, "ground_state": {"method": "r²SCAN+U", "program": "dft", "energy_above_hull_meV_per_atom": 63, "band_gap_eV": 0.69, "magnetic_order": "antiferromagnetic"}, "notes_on_the_results": {"notes": ["With 2% less and more volume (steps of 0.02 in ln V), and the shape and atoms relaxed, in the same magnetic order, the pressure changes by +2.55 and −2.27 GPa, which is a bulk modulus of 121 GPa. Each 1% of volume changes a by 0.34%, b by 0.31% and c by 0.34%, and the angles too.", "The r²SCAN+U gap changes by −146 meV when squeezed and by +152 meV when stretched, so dE/d ln V is 7.45 eV and dE/dP is −61.7 meV per GPa.", "The least direct gap changes by −140 meV when squeezed and by +134 meV when stretched, so its dE/d ln V is 6.86 eV and its dE/dP is −56.8 meV per GPa.", "The integral of the spin density's size, which is 0.22 μB per atom, changes by −0.57% when squeezed and by +0.57% when stretched, so d ln m/d ln V is 0.28.", "The remaining notes are on the crystal's structure and ground state.", "The crystal's relaxation began in space group P-3m1 with 25 atoms in the primitive cell, and didn't keep that symmetry.", "The lowest calculated mixture of competing phases rests on the fitted energy of V, with which that metal's compounds are usually off by 0.1 eV for each of its atoms, and seldom by over 0.3. Alloys and other metal-rich compounds of V are left out in r²SCAN+U, and one of them might lower the mixture."]}, "run_times": {"this_property": ["r²SCAN+U relaxation in a fixed cell, 9 runs (50 atoms, 72 k-points, spin-polarised): from 8.5 min (1 step) to 1.7 h (12 steps) on 16 vCPUs, summing to 7.3 h.", "r²SCAN+U single point with band energies, 3 runs (50 atoms, 72 k-points, spin-polarised): from 6.2 min (bands at 51 k-points) to 21 min (bands at 81 k-points) on 16 vCPUs (AMD EPYC), summing to 34 min.", "Together these used 126 vCPU-hours."]}}